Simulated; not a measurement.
{"material": "amorphous Si₅₂B₃₆Sr₁₂ oxide", "nominal_atomic_percent": {"B": 13.33, "O": 62.96, "Si": 19.26, "Sr": 4.44}, "how_its_cells_were_made": "The learned potential PET-MAD-S 1.6 cooled 6 melts of about 100 atoms (starting temperature 4100 to 4500 K) at 110 to 120 K/ps, with its pressure corrected to DFT's, to 45% of their starting temperature, and then to 300 K in a few ps. VASP, in r²SCAN+rVV10 without spin, then relaxed each glass's atoms and volume at 0 K. Springs kept the hot anions from pairing. So fast a quench leaves more disorder than a real glass has, and the composition may really crystallise or unmix.", "caution": "Some of these results are doubtful; see the notes after them.", "cell": "Number 4 of 6. One cell's values scatter about the glass's.", "atoms_in_the_cell": {"B": 12, "O": 61, "Si": 19, "Sr": 5}, "structure": {"method": "A learned potential's quench, last relaxed in r²SCAN+rVV10 by our DFT code.", "cubic_cell_side_angstrom": 11.027, "positions_angstrom": {"B": [[5.48, 3.73, 7.39], [4.17, 5.19, 2.88], [6.64, 1.73, 2.86], [6.02, 6.09, 3.78], [10.74, 2.91, 9.3], [3.41, 6.19, 10.0], [0.83, 0.82, 5.19], [5.28, 6.29, 8.35], [1.48, 2.2, 0.38], [0.2, 0.33, 2.97], [4.81, 1.55, 1.04], [0.41, 7.81, 6.44]], "O": [[6.29, 6.65, 9.31], [1.69, 1.59, 10.34], [9.96, 2.01, 9.95], [6.7, 2.25, 4.14], [9.4, 4.74, 7.81], [0.13, 1.2, 4.08], [1.09, 10.51, 5.36], [7.59, 0.82, 2.45], [8.99, 8.54, 10.4], [7.27, 8.8, 6.27], [10.1, 10.9, 2.38], [5.3, 4.85, 8.11], [8.4, 10.11, 4.27], [10.84, 7.32, 0.86], [1.77, 8.12, 6.31], [3.92, 6.65, 8.8], [2.81, 3.32, 7.57], [3.54, 0.68, 4.2], [7.19, 7.08, 0.69], [5.02, 0.94, 6.56], [3.43, 4.78, 10.22], [6.61, 4.87, 4.01], [9.68, 4.71, 5.12], [5.65, 2.16, 2.06], [10.99, 6.75, 5.76], [7.91, 6.27, 6.39], [1.19, 2.94, 1.37], [5.91, 4.86, 0.22], [5.41, 0.43, 0.33], [8.06, 9.33, 1.8], [9.97, 10.82, 8.54], [6.49, 9.3, 10.71], [5.15, 6.19, 2.7], [8.06, 0.28, 10.45], [3.6, 9.91, 6.12], [1.39, 1.79, 5.95], [7.69, 3.62, 6.13], [10.83, 4.18, 9.87], [1.07, 4.41, 6.08], [3.62, 9.55, 2.59], [1.45, 0.07, 2.52], [0.82, 5.15, 3.59], [10.67, 8.63, 7.23], [5.44, 6.99, 7.05], [4.49, 2.59, 0.03], [0.42, 8.98, 9.79], [10.43, 6.67, 9.33], [2.97, 6.94, 11.0], [3.55, 1.14, 1.66], [5.78, 10.31, 4.64], [7.42, 0.36, 6.39], [1.57, 10.3, 7.88], [5.96, 0.13, 8.8], [8.37, 5.21, 10.22], [5.83, 2.6, 8.04], [8.0, 1.62, 8.27], [6.21, 7.17, 4.56], [3.75, 4.5, 1.75], [3.66, 4.94, 4.07], [5.23, 3.76, 5.99], [0.23, 2.65, 8.06]], "Si": [[6.54, 1.13, 7.56], [7.24, 10.16, 5.39], [7.79, 8.58, 0.4], [2.05, 9.73, 6.42], [9.71, 5.24, 9.31], [0.1, 9.72, 8.4], [3.09, 11.01, 2.7], [6.53, 3.59, 5.0], [0.15, 5.3, 5.0], [9.01, 0.9, 9.26], [8.54, 10.58, 2.72], [6.95, 5.91, 10.57], [1.37, 3.07, 7.0], [6.72, 7.31, 6.12], [10.49, 7.86, 10.48], [8.68, 4.86, 6.38], [4.45, 4.17, 0.28], [6.49, 10.9, 10.33], [4.51, 0.0, 5.36]], "Sr": [[3.35, 5.61, 6.44], [1.17, 5.5, 1.15], [4.64, 8.2, 1.11], [3.65, 1.47, 8.91], [2.28, 2.99, 3.54]]}}, "density": {"method": "The volume that VASP's r²SCAN+rVV10 gave after the learned potential's quench.", "known_error": "It was 4% from the measured density (root mean square) in 45 oxide glasses and dense films.", "g_per_cm3": 2.57}, "thermal_conductivity": {"method": "Calculated by the harmonic theory of Allen and Feldman, in r²SCAN+rVV10 without spin, by our plane-wave PAW DFT code. That relaxed the cell's atoms again at its volume, to 0.003 eV/Å, and found its force constants by perturbation theory, at 500 eV and Γ. They were interpolated to 4×4×4 wavevectors, with the long-ranged forces of the Born charges. A mode's diffusivity sums its couplings to the others by the heat flux, and we gave that sum's delta function a Gaussian's standard deviation of 1.6 meV, which is four spacings of the lower half of the modes. The modes have Bose–Einstein statistics, and the structure is frozen at every temperature. Anharmonicity, the long free paths of sound waves, any electrons' heat and a film's interfaces are left out.", "known_error": "It usually reads low, and it failed its check on films. For about 55 bulk oxide glasses at room temperature, it gave a median 0.8 of the measured value, and 0.65 to 1.1 for eight in ten. About a quarter of those were measured as diffusivities, which we multiplied by our own heat capacities. For 19 oxide and nitride films the median was 0.8 too, but that range was 0.5 to 1.6, and it predicted the changes between one laboratory's films no better than assuming none. In–Zn and In–Ga–Zn oxides read 0.45 to 0.75, and no oxide of Hf or Zr could be checked. Other temperatures are nearly unchecked, and the cold values can be much lower still, as Si₃N₄'s was at 100 K.", "cautions": ["Some of these results are doubtful; see the notes after them."], "at_300_k_w_per_m_k": 0.704, "along_x_y_and_z_at_300_k_w_per_m_k": [0.646, 0.762, 0.704], "by_temperature_w_per_m_k": {"100 K": 0.373, "150 K": 0.5, "200 K": 0.589, "250 K": 0.654, "300 K": 0.704, "400 K": 0.775, "500 K": 0.82, "600 K": 0.851}, "notes_on_the_results": {"cautions": ["In this cell, some interpolated modes away from Γ are imaginary, and are left out."]}}, "dielectric_response": {"method": "Perturbation theory in r²SCAN+rVV10 by our DFT code, on a shifted 2×2×2 mesh, with the ions' part from the harmonic modes at Γ. One soft mode can dominate that part in a cell.", "known_error": "These weren't themselves checked against measurements. In 356 oxide cells both constants were a median 2% above those of a method in VASP, whose static constant erred by about 25% against measured oxides. That one was 1.6 to 1.8 times too high for five of nine films with much La or Zr, and only 0.4 to 0.6 of the four highest measured constants, those of Nb₂O₅, SrTa₂O₆, LaLuO₃ and a bismuth borate.", "electronic_dielectric_constant": 2.32, "static_dielectric_constant": 5.38, "mean_born_charges_e": {"B": 2.21, "O": -1.64, "Si": 3.23, "Sr": 2.41}}, "notes_on_the_results": {"caution": ["In this cell, as last relaxed in r²SCAN+rVV10 by our DFT code, boron has only two neighbours within 2 Å at 1 of 12 sites. The learned potential's fast quench often leaves such atoms, which a real glass needn't have. In r²SCAN+rVV10, cells with them typically have a harmonic mode at 1,800 to 2,100 cm⁻¹, which cells without them lack."]}, "run_times": ["r²SCAN+rVV10 relaxation, perturbation theory with a field and Allen–Feldman sums in our DFT code (97 atoms): 456 s on 16 vCPUs (AMD EPYC)."]}